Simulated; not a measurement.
{"step": "SiH3OC(CH3)(CHC(CH3)(O))* → acac* + SiH3*", "abbreviations": {"acac": "acetylacetonate, C5H7O2"}, "face": "Mo(111)", "about": "Part of a network of reactions for the thermal atomic layer deposition of Mo on itself. The slab was cut from the crystal at rev-vdW-DF2's lattice (a = 3.149 Å), and is 9.7 Å thick, with its lowest 50% of atoms held. In rev-vdW-DF2 its surface energy is 8% above that of the lowest face that was tried, (110). In rev-vdW-DF2's tests of this slab with Cl, CO and an adatom, a finer k-mesh than the energies' moved an energy of adsorption by up to 0.03 eV (1.5%), a wider cell (where the site was the same) by 0.010 eV (0.6%), and more held layers by 0.06 eV (3.7%), where the percentages are of those energies' mean size.", "method": "Plane-wave PAW DFT in our DFT code. rev-vdW-DF2 made the structures and vibrations, from starts that learned potentials proposed, and r²SCAN+rVV10, optB88-vdW and RPBE are single points on those structures. optB88-vdW is close kin to rev-vdW-DF2, so their agreement shows little, and RPBE has no dispersion, so it binds large fragments too weakly. A star marks what is adsorbed. Each fragment is alone in its cell on a clean face, where a film that grows is crowded and rough. Energies are electronic, with no zero-point energy unless they say so. The slab is Mo84, with its lowest 42 atoms held, in a cell of 1.20 nm² by 27.5 Å, with a dipole correction. Its k-mesh is 2×2 shifted for structures and 3×3 shifted for energies, which are extrapolated from a Gaussian smearing of 0.2 eV. Each energy had a search for lower electronic states. rev-vdW-DF2's also tested for a magnet, and the other methods have spin only where it found one. Wavenumbers are with the slab held still, so by the reduced mass the stretch of a bond to one of its atoms is too low, by up to about half where that atom is much the lighter. Reactants and products are each at their lowest found, and apart, from runs that aren't among those timed here. For a metal complex that any cycle doses, a whole silane, H2, O2, O3 and N2O, that is only among the forms in which it lands from the gas. Free molecules and solids were relaxed in rev-vdW-DF2 too, in cells and meshes of their own, and each method has one cutoff for them and the slab. Atoms count as bonded within 1.22 times the sum of their covalent radii plus 0.1 Å, and hollows of different stacking aren't told apart.", "search": "The learned potential PET-MAD began 18 scans and 40 guesses with the bonds half made, and refined the lowest, which it also tried at 24 other places. Another learned potential climbed from 32 copies of the lowest tops. DFT tried 1 of the lowest paths, and a lower one may exist. Moves between sites and conformers are taken to be faster than the step. One calculator jumped between all these structures, which is the likely cause of any warning on its trajectory's energy.", "known_errors": ["Against 15 barriers of small molecules on Ru, Rh, Ir and NiAl, derived from measurements (three are those of functionals that match molecular beams, one of them RPBE), the mean absolute error was 0.41 eV (46% of the mean size) in rev-vdW-DF2, 0.50 (55%) in r²SCAN+rVV10, 0.35 (39%) in optB88-vdW and 0.16 (18%) in RPBE. On average rev-vdW-DF2 put the 7 from the gas 0.56 eV (77%) too low, the 5 splittings on the surface 0.29 eV (31%) too low and the 3 recombinations 0.28 eV (22%) too high. In rev-vdW-DF2, 29 differences between them of over 0.2 eV (0.87 on average) were 58% off, and 86% had the right sign. So rev-vdW-DF2 missed our pass mark (0.2 eV and 25%, with differences under 50% off and 85% right in sign). RPBE met it. Trends between faces are barely tested. No measured case had a halogen, a precursor or a large ligand, or was on Mo or a silicide.", "A random 162 steps were searched again on PET-MAD alone, about three times as hard and from another seed. In rev-vdW-DF2 its top was over 0.1 eV lower (about 14% of a typical barrier) in 24, and that much higher in 11. Only 10 of the lower ones were converged saddles that lead to the products, and those were at most 0.5 eV lower.", "As a test of the program alone, VASP made r²SCAN+rVV10 single points on the same structures for 1099 steps of smaller fragments without spin. Its barriers differed from our DFT code's by a mean 0.004 eV (0.6% of their mean size), and by at most 0.03."], "outcome": "On the lowest proposed path DFT couldn't converge this step's saddle, so the barrier is only an estimate, which may be too high or too low. The top is no stationary point: DFT relaxed it with its reacting coordinates held where PET-MAD's path was highest, and with springs on any other bond within the adsorbate that was about to part. ", "reaction_energy_eV": {"rev-vdW-DF2": -1.77, "r²SCAN+rVV10": -2.0, "optB88-vdW": -1.58, "RPBE": -1.76, "range": "0.42 eV, 24% of their mean size (0.42 eV without RPBE)", "signs": "agree"}, "in_rev-vdW-DF2": {"apart": {"SiH3OC(CH3)(CHC(CH3)(O))*": "C to 2 Mo; O to 2 Mo; C to 1 Mo (×2); O to 1 Mo; Si to 3 Mo; H to 1 Mo (×2)", "acac*": "C to 2 Mo (×2); O to 2 Mo (×2); C to 1 Mo", "SiH3*": "Si to 7 Mo; H to 1 Mo (×3)"}, "at_the_top": {"bonds_to_the_slab_Å": {"C5–Mo(s)": [2.37, 2.5], "O6–Mo(s)": [2.07, 2.19], "C7–Mo(s)": [2.33], "C9–Mo(s)": [2.36], "O14–Mo(s)": [2.19], "Si15–Mo(s)": [2.54, 2.62, 2.89], "H17–Mo(s)": [1.98], "H18–Mo(s)": [1.9]}, "own_bonds_Å": {"C1–C5": 1.52, "C5–O6": 1.39, "C5–C7": 1.47, "C7–C9": 1.4, "C9–C10": 1.49, "C9–O14": 1.34, "O14–Si15": 2.22, "Si15–H16": 1.5, "Si15–H17": 1.63, "Si15–H18": 1.72}, "bader_charge_e": -1.68, "bader_charges_e": {"C1": 0.01, "C5": 0.32, "O6": -1.13, "C7": -0.14, "C9": 0.51, "C10": 0.03, "O14": -1.16, "Si15": 1.54}, "work_function_eV": {"clean": 4.27, "with_it": 3.89}, "d_band_centre_of_the_bonded_atoms_when_clean_eV": -0.13, "largest_move_of_a_slab_atom_Å": 0.2, "wavenumbers_cm-1": "121i 69 93 119 141 151 179 192 219 265 276 292 297 306 369 402 407 431 486 538 541 581 605 757 782 815 897 935 975 999 1003 1058 1088 1170 1175 1193 1270 1288 1313 1351 1390 1410 1414 1423 1438 1470 2083 2777 2917 2932 2985 3027 3031 3072"}}, "doubts": ["Some of these results are doubtful; see the notes after them."], "notes_on_the_results": {"doubts": ["On PET-MAD the molecule broke as it landed in 75 of 112 tries, so it probably also has a faster way to split than this one."]}, "run_times": ["a search for a fragment's poses with the learned potential PET-MAD (102 atoms): 2,641 s on 16 vCPUs (Intel Xeon).", "a search for a step's saddles with the learned potential PET-MAD (102 atoms): 2,254 s on 16 vCPUs (AMD EPYC).", "rev-vdW-DF2 search for a saddle and its ends in our DFT code, with the learned potential PET-MAD choosing the steps (102 atoms): 6,405 s on 16 vCPUs (Intel Xeon).", "rev-vdW-DF2 relaxation of a slab in our DFT code (84 atoms): 71 s on 16 vCPUs (Intel Xeon).", "rev-vdW-DF2 single point on a slab in our DFT code, with a search for lower electronic states, 3 runs (84 to 102 atoms): 73 to 841 s each on 16 vCPUs (AMD EPYC, Intel Xeon).", "r²SCAN+rVV10 single point on a slab in our DFT code, with a search for lower electronic states, 2 runs (84 to 102 atoms): 220 to 258 s each on 16 vCPUs (AMD EPYC).", "optB88-vdW single point on a slab in our DFT code, with a search for lower electronic states, 2 runs (84 to 102 atoms): 70 to 80 s each on 16 vCPUs (AMD EPYC).", "RPBE single point on a slab in our DFT code, with a search for lower electronic states, 2 runs (84 to 102 atoms): 80 to 89 s each on 16 vCPUs (AMD EPYC).", "searches for saddles and their ends with a learned potential, and not DFT (102 atoms): 42 s on one shared H100.", "rev-vdW-DF2 force constants of an adsorbate by finite differences in our DFT code, 3 runs (102 atoms): 1,016 to 2,090 s each on 16 vCPUs (AMD EPYC, Intel Xeon)."]}